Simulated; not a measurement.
{"property": "hyperfine couplings of a paramagnetic defect, as ESR and ENDOR would see them", "host": "orthorhombic Si₂N₂O", "formula": "Si2N2O", "defect": "B on a site of Si next to an interstitial H", "symbol": "B_Si–H_i", "charge": -1, "spin_S": "1/2", "method": "Every coupling is calculated by DFT, and not measured, in the plane-wave PAW program VASP 6.6.1 (a patched build), with the tensors as in Szász, Hornos, Marsman and Gali (Phys. Rev. B 88, 075202). Each is under its method's name: the screened hybrid HSE06; DD-PBE0, an unscreened hybrid with a share of 1/ε∞ = 0.311 of exact exchange (with ε∞ from r²SCAN in our DFT code); the meta-GGA r²SCAN; or the GGA PBEsol. With less exact exchange a trapped carrier tends to spread further. The cell has 160 sites, on r²SCAN's lattice from our DFT code, with the Γ point alone, a cutoff of 400 eV and the PAW files B, H, N, O and Si_GW. The starting structure and the spin came from an earlier search over sites, shapes and spins, in r²SCAN and HSE06 in our DFT code. HSE06 relaxed it at that spin, aiming at forces under 0.05 eV/Å. Each method was then made self-consistent at that one structure and spin, from HSE06's orbitals. The contact term includes VASP's perturbative term for the core's polarisation at B, N and O, which VASP finds with a GGA's potential in every method. It leaves out the frozen core's polarisation at Si. The calculation is scalar-relativistic, with no spin–orbit coupling, and so has no g shift and no orbital term. It has no vibrations either. Nuclear spins, moments and abundances are from EasySpin's table, after Stone (IAEA INDC(NDS)-0658 and 0650).", "lab_check": "For nuclei other than transition-metal guests' own, the method passed its check against 73 measured couplings of 45 centres: HSE06's median error in a coupling's size was 7%, with 65 within 30%. DD-PBE0's was 7%, r²SCAN's 10% and PBEsol's 19%. HSE06's median error in 16 measured quadrupole couplings' sizes was 8%, and 58 of 71 centres had the point group of their source's model. Signs weren't checked, and many of the measured values were read from abstracts or from others' tables. Another 8 measured centres have no finished calculation.", "known_error": "In tests in HSE06 on a few centres, the largest coupling of the atom with the most spin changed by up to 7% in a cell twice as large (5 centres, in SiC, AlN, Si₃N₄ and HfO₂), by up to 3% with a higher cutoff and finer grids (9 centres), and by under 1% when relaxed further (10). In the first two of those tests, weaker couplings changed by up to 11% and 6%. All of those were at the Γ point. For five more centres in smaller cells of InGaZnO₄, In₂O₃ and ZnO, three of them at a mean-value point, the higher cutoff and finer grids changed none by over 4%. In narrower gaps the spin reaches further, and the errors are larger: for Se⁺ in Si, in PBEsol, 512 sites on a mesh changed the nearest Si's coupling by about 20%, and a weaker one by over a factor of two. Each PAW file was tested on a few small radicals or free ions, against all-electron X2C in PySCF in the same functional, with the coupling's operator by our own code. Each isotope below has VASP's error in a for the worst test with s-like spin, and for the worst with pure p or d spin, whose a comes from polarisation alone, where there was such a test. Those errors are percentages of the all-electron HSE06 value, and a positive one lies on the side away from zero. With p or d spin, much of r²SCAN's and PBEsol's difference from HSE06 in a is this error in the core's treatment, so b and the atoms' spins compare the functionals more fairly. The field gradients weren't tested in that way. Quadrupole couplings of B, Zn, Ga, Ge and In may be somewhat off. Searching 61 defects again, with three times the random moves, found a lower state at 7 of their 183 stable charges (4%).", "definitions": "Couplings are for H = S·A·I, with the state's whole spin S, and include the sign of the isotope's magnetic moment. The isotropic part a is the contact term. The axial part b is half of the dipolar principal value of largest size, so an axial tensor has a + 2b along its axis and a − b across it. At g = 2, 28.0 MHz splits a line by 1 mT. Vzz is the electric field gradient's principal value of largest size, and η is |Vxx − Vyy|/|Vzz|. In the methods other than HSE06, b and Vzz are from the principal values whose axes lie nearest to HSE06's. An atom's spin is the net spin, in electrons, of all the space that is nearer to it than to any other atom, so a vacancy's is shared among its neighbours. The parts by angular momentum are those within its PAW sphere, which misses much of a diffuse orbital and can take in some of a neighbour's. Places are in Å from the defect's middle. They and the axes are in the Cartesian frame of the primitive cell below. A small v is a vacancy.", "notes": ["In the search this charge was never the lowest, at any Fermi level in the gap, so it would be seen only out of equilibrium, as after light or irradiation."], "structure_in_HSE06": {"in_words": "One B lies on a 4-fold site of Si, with 1 O at 1.48 Å and 3 N at 1.59 to 1.61 Å. One H lies between the sites, with 2 O at 2.29 to 2.49 Å and 2 N at 2.59 to 2.63 Å. Those two atoms are 2.97 Å apart.", "atoms_as_element_x_y_z_spin": ["B 0.80 1.25 0.00 0.00", "H -0.80 -1.25 0.00 0.85", "O -0.65 1.02 0.22 0.04", "N 1.13 1.36 -1.55 0.00", "N 1.17 2.63 0.71 0.00", "N 1.62 0.06 0.70 0.01"]}, "spin_on_all_atoms_by_element": {"HSE06": {"B": 0.0, "H": 0.85, "N": 0.08, "O": 0.06, "Si": 0.0}, "DD-PBE0": {"B": 0.0, "H": 0.86, "N": 0.08, "O": 0.06, "Si": 0.0}, "r²SCAN": {"B": 0.0, "H": 0.83, "N": 0.1, "O": 0.07, "Si": 0.0}, "PBEsol": {"B": 0.0, "H": 0.82, "N": 0.1, "O": 0.07, "Si": 0.01}}, "isotopes": {"¹H": {"I": "1/2", "γ/2π_MHz/T": 42.577, "natural_abundance_percent": 99.9885, "tests_on_radicals": {"with s-like spin": {"all_electron_a_in_HSE06_MHz": 1440, "VASP's_error_percent": {"HSE06": 0, "r²SCAN": 1, "PBEsol": 0}}}}, "¹¹B": {"I": "3/2", "γ/2π_MHz/T": 13.663, "Q_barn": 0.04059, "natural_abundance_percent": 80.1, "tests_on_radicals": {"with s-like spin": {"all_electron_a_in_HSE06_MHz": 375, "VASP's_error_percent": {"HSE06": 1, "r²SCAN": 2, "PBEsol": 4}}, "with pure p spin": {"all_electron_a_in_HSE06_MHz": -22.0, "VASP's_error_percent": {"HSE06": 99, "r²SCAN": -81, "PBEsol": 5}}, "VASP's_error_in_b_in_HSE06_percent": 2}}, "¹⁷O": {"I": "5/2", "γ/2π_MHz/T": -5.774, "Q_barn": -0.0256, "natural_abundance_percent": 0.038, "tests_on_radicals": {"with s-like spin": {"all_electron_a_in_HSE06_MHz": -275, "VASP's_error_percent": {"HSE06": 3, "r²SCAN": 15, "PBEsol": 6}}, "with pure p spin": {"all_electron_a_in_HSE06_MHz": -58.8, "VASP's_error_percent": {"HSE06": 5, "r²SCAN": 69, "PBEsol": 19}}, "VASP's_error_in_b_in_HSE06_percent": 2}}, "¹⁴N": {"I": "1", "γ/2π_MHz/T": 3.078, "Q_barn": 0.02044, "natural_abundance_percent": 99.632, "tests_on_radicals": {"with s-like spin": {"all_electron_a_in_HSE06_MHz": 127, "VASP's_error_percent": {"HSE06": 2, "r²SCAN": 13, "PBEsol": 5}}, "with pure p spin": {"all_electron_a_in_HSE06_MHz": 26.2, "VASP's_error_percent": {"HSE06": 6, "r²SCAN": 67, "PBEsol": 22}}, "VASP's_error_in_b_in_HSE06_percent": 3}}, "²⁹Si": {"I": "1/2", "γ/2π_MHz/T": -8.465, "natural_abundance_percent": 4.6832, "tests_on_radicals": {"with s-like spin": {"all_electron_a_in_HSE06_MHz": -416, "VASP's_error_percent": {"HSE06": 1, "r²SCAN": -5, "PBEsol": 2}}, "with pure p spin": {"all_electron_a_in_HSE06_MHz": -145, "VASP's_error_percent": {"HSE06": 3, "r²SCAN": -15, "PBEsol": 8}}, "VASP's_error_in_b_in_HSE06_percent": -1}}}, "about_the_shells": "No symmetry was imposed on the runs. The approximate point group has those of the crystal's operations that keep the nearby atoms within 0.07 Å (0.2 Å in a flexible network, if its bonds match), and the main spins and their couplings within 15%, in HSE06 or on a mesh if one was run. Spins and tensors are averaged over it, since the supercell and its k-point often have less symmetry than the defect. Where they split like nuclei by more than that, the group found is too low. A shell is the nuclei of one element that lie about as far from the defect's middle and whose principal values match within about 5% of the largest, by symmetry or by chance. Its values are their mean, and its place, neighbours and axis are those of one of them. Only the defect's own atoms, those with the most spin and the most strongly coupled are given, and none that lies nearly as close to the defect's image in the next cell. The values are for one frozen structure, whose spin can be gathered on fewer atoms than ESR finds. A real centre that hops or tunnels between like distortions shows their average, and one on another of the host's sites may differ.", "approximate_point_group": "C1", "shells": [{"nucleus": "¹H", "count": 1, "role": "the defect's own and the one with the most spin in HSE06", "place_Å": "-0.80 -1.25 0.00", "neighbours": "2 O at 2.29 to 2.49 Å and 2 N at 2.59 to 2.63 Å", "spin_on_each_atom": {"HSE06": 0.855, "DD-PBE0": 0.858, "r²SCAN": 0.834, "PBEsol": 0.819}, "spin_in_its_sphere_in_HSE06": {"s": 0.378}, "isotropic_a_MHz": {"HSE06": 1414, "DD-PBE0": 1416, "r²SCAN": 1404, "PBEsol": 1310}, "axial_b_MHz": {"HSE06": -1.66, "DD-PBE0": -1.66, "r²SCAN": -1.64, "PBEsol": -1.54}, "principal_values_in_HSE06_MHz": [1416, 1414, 1410]}, {"nucleus": "¹¹B", "count": 1, "role": "the defect's own", "place_Å": "0.80 1.25 0.00", "from_the_nearest_atom_with_the_most_spin_Å": 2.97, "neighbours": "1 O at 1.48 Å and 3 N at 1.59 to 1.61 Å", "spin_on_each_atom": {"HSE06": 0.0, "DD-PBE0": 0.0, "r²SCAN": 0.0, "PBEsol": 0.001}, "isotropic_a_MHz": {"HSE06": -0.41, "DD-PBE0": -0.46, "r²SCAN": -0.78, "PBEsol": -0.33}, "core's_part_of_a_in_HSE06_MHz": 0.03, "axial_b_MHz": {"HSE06": 0.86, "DD-PBE0": 0.86, "r²SCAN": 0.86, "PBEsol": 0.84}, "principal_values_in_HSE06_MHz": [-1.47, 1.3, -1.06], "axis_of_b_in_HSE06": "0.59 0.81 -0.03", "quadrupole_coupling_eQVzz/h_MHz": {"HSE06": 0.25, "DD-PBE0": 0.25, "r²SCAN": 0.26, "PBEsol": 0.26}, "η_in_HSE06": 0.58}, {"nucleus": "¹⁷O", "count": 1, "place_Å": "-0.65 1.02 0.22", "from_the_nearest_atom_with_the_most_spin_Å": 2.29, "neighbours": "1 B at 1.48 Å and 1 Si at 1.60 Å", "spin_on_each_atom": {"HSE06": 0.037, "DD-PBE0": 0.036, "r²SCAN": 0.044, "PBEsol": 0.044}, "spin_in_its_sphere_in_HSE06": {"s": 0.003, "p": 0.031}, "isotropic_a_MHz": {"HSE06": -22.0, "DD-PBE0": -22.5, "r²SCAN": -26.4, "PBEsol": -20.4}, "core's_part_of_a_in_HSE06_MHz": 5.29, "axial_b_MHz": {"HSE06": -7.06, "DD-PBE0": -7.0, "r²SCAN": -8.43, "PBEsol": -7.8}, "principal_values_in_HSE06_MHz": [-36.1, -15.0, -14.9], "axis_of_b_in_HSE06": "0.10 0.98 0.17", "quadrupole_coupling_eQVzz/h_MHz": {"HSE06": -6.61, "DD-PBE0": -6.64, "r²SCAN": -6.31, "PBEsol": -6.19}, "η_in_HSE06": 0.1}, {"nucleus": "¹⁷O", "count": 1, "place_Å": "-0.80 -2.35 -2.24", "from_the_nearest_atom_with_the_most_spin_Å": 2.49, "neighbours": "2 Si at 1.62 Å", "spin_on_each_atom": {"HSE06": 0.018, "DD-PBE0": 0.018, "r²SCAN": 0.019, "PBEsol": 0.02}, "spin_in_its_sphere_in_HSE06": {"s": 0.002, "p": 0.013}, "isotropic_a_MHz": {"HSE06": -13.6, "DD-PBE0": -13.7, "r²SCAN": -16.0, "PBEsol": -13.5}, "core's_part_of_a_in_HSE06_MHz": 2.05, "axial_b_MHz": {"HSE06": -3.11, "DD-PBE0": -3.11, "r²SCAN": -3.52, "PBEsol": -3.21}, "principal_values_in_HSE06_MHz": [-19.8, -10.5, -10.4], "axis_of_b_in_HSE06": "-0.01 0.37 0.93", "quadrupole_coupling_eQVzz/h_MHz": {"HSE06": -5.42, "DD-PBE0": -5.46, "r²SCAN": -5.17, "PBEsol": -5.09}, "η_in_HSE06": 0.05}, {"nucleus": "¹⁴N", "count": 1, "place_Å": "1.16 -2.77 0.76", "from_the_nearest_atom_with_the_most_spin_Å": 2.59, "neighbours": "3 Si at 1.71 to 1.74 Å", "spin_on_each_atom": {"HSE06": 0.027, "DD-PBE0": 0.026, "r²SCAN": 0.031, "PBEsol": 0.031}, "spin_in_its_sphere_in_HSE06": {"s": 0.002, "p": 0.018}, "isotropic_a_MHz": {"HSE06": 4.96, "DD-PBE0": 5.08, "r²SCAN": 6.12, "PBEsol": 4.76}, "core's_part_of_a_in_HSE06_MHz": -1.41, "axial_b_MHz": {"HSE06": 1.67, "DD-PBE0": 1.67, "r²SCAN": 1.97, "PBEsol": 1.79}, "principal_values_in_HSE06_MHz": [8.3, 3.29, 3.27], "axis_of_b_in_HSE06": "0.81 -0.49 0.31", "quadrupole_coupling_eQVzz/h_MHz": {"HSE06": -2.26, "DD-PBE0": -2.28, "r²SCAN": -2.15, "PBEsol": -2.09}, "η_in_HSE06": 0.09}, {"nucleus": "¹⁴N", "count": 1, "place_Å": "-2.77 -2.80 0.77", "from_the_nearest_atom_with_the_most_spin_Å": 2.63, "neighbours": "3 Si at 1.72 Å", "spin_on_each_atom": {"HSE06": 0.025, "DD-PBE0": 0.025, "r²SCAN": 0.029, "PBEsol": 0.029}, "spin_in_its_sphere_in_HSE06": {"s": 0.002, "p": 0.017}, "isotropic_a_MHz": {"HSE06": 4.56, "DD-PBE0": 4.67, "r²SCAN": 5.64, "PBEsol": 4.43}, "core's_part_of_a_in_HSE06_MHz": -1.31, "axial_b_MHz": {"HSE06": 1.57, "DD-PBE0": 1.57, "r²SCAN": 1.84, "PBEsol": 1.67}, "principal_values_in_HSE06_MHz": [7.71, 3.0, 2.98], "axis_of_b_in_HSE06": "0.80 0.50 -0.32", "quadrupole_coupling_eQVzz/h_MHz": {"HSE06": -2.27, "DD-PBE0": -2.29, "r²SCAN": -2.17, "PBEsol": -2.1}, "η_in_HSE06": 0.07}, {"nucleus": "²⁹Si", "count": 1, "place_Å": "2.02 -1.45 0.01", "from_the_nearest_atom_with_the_most_spin_Å": 2.82, "neighbours": "1 O at 1.64 Å and 3 N at 1.71 to 1.74 Å", "spin_on_each_atom": {"HSE06": -0.001, "DD-PBE0": -0.001, "r²SCAN": -0.001, "PBEsol": 0.0}, "spin_in_its_sphere_in_HSE06": {"p": -0.001}, "isotropic_a_MHz": {"HSE06": -2.17, "DD-PBE0": -2.16, "r²SCAN": -2.73, "PBEsol": -2.14}, "axial_b_MHz": {"HSE06": -0.49, "DD-PBE0": -0.49, "r²SCAN": -0.49, "PBEsol": -0.5}, "principal_values_in_HSE06_MHz": [-3.14, -1.73, -1.65], "axis_of_b_in_HSE06": "1.00 -0.05 -0.07"}, {"nucleus": "²⁹Si", "count": 1, "place_Å": "-3.62 -1.52 0.00", "from_the_nearest_atom_with_the_most_spin_Å": 2.84, "neighbours": "1 O at 1.63 Å and 3 N at 1.72 to 1.73 Å", "spin_on_each_atom": {"HSE06": -0.001, "DD-PBE0": -0.001, "r²SCAN": -0.001, "PBEsol": 0.0}, "spin_in_its_sphere_in_HSE06": {"p": -0.001}, "isotropic_a_MHz": {"HSE06": -1.82, "DD-PBE0": -1.83, "r²SCAN": -2.21, "PBEsol": -1.6}, "axial_b_MHz": {"HSE06": -0.52, "DD-PBE0": -0.52, "r²SCAN": -0.53, "PBEsol": -0.54}, "principal_values_in_HSE06_MHz": [-2.85, -1.33, -1.27], "axis_of_b_in_HSE06": "0.99 0.10 0.07"}], "agreement_between_methods": {"about": "Each is against HSE06. The overlap is 1 − Σ|s − s′|/Σ(|s| + |s′|) over all atoms, and is 1 where their spins are the same. The counts and the mean are over the shells above that have a principal value of 5 MHz or more in HSE06, and the mean is of the changes' sizes, in the principal value whose axis lies nearest to that of HSE06's largest.", "DD-PBE0": {"overlap_of_the_atoms'_spins": 1.0, "shells_with_the_same_sign_of_a": "5 of 5", "same_strongest_shell": true, "mean_change_in_the_largest_principal_value_percent": 1}, "r²SCAN": {"overlap_of_the_atoms'_spins": 0.98, "shells_with_the_same_sign_of_a": "5 of 5", "same_strongest_shell": true, "mean_change_in_the_largest_principal_value_percent": 16}, "PBEsol": {"overlap_of_the_atoms'_spins": 0.96, "shells_with_the_same_sign_of_a": "5 of 5", "same_strongest_shell": true, "mean_change_in_the_largest_principal_value_percent": 2}}, "host_crystal": {"space_group": "Cmc2_1", "primitive_cell_Å": ["0.0000 0.0000 4.8559", "4.4423 2.7505 0.0000", "-4.4423 2.7505 0.0000"], "supercell_matrix": [[-2, 2, 1], [-2, -2, -1], [0, -2, 1]], "nearest_image_Å": 13.5}, "run_times": ["a rough start in PBEsol or PBEsol+U, an HSE06 relaxation, and the couplings in HSE06 and then in the three other methods, in VASP (161 atoms): 4,529 s on 16 vCPUs (Intel Xeon)."]}